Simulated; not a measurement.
{"formula": "Nb3CrMn2", "space_group": "P4/mmm", "property": "optical response and colour of a metal", "method": {"name": "r²SCAN", "program": "dft", "known_error": "In our tests on 21 metals, its reflectance near 633 nm missed the measured one by 4 percentage points in the median, but by 19 to 28 in copper, TiN and AuAl₂, and in an earlier test by 38 in VN."}, "notes": ["The spectrum is that of independent particles, without local fields or spin–orbit coupling. The free electrons' damping isn't calculated, but taken as 0.1 eV. The transitions between bands are smeared by 0.1 eV, and their lifetimes, which would smooth peaks and dips, are left out.", "A reflectance is a flat surface's at normal incidence, and the colour is that of its mirror reflection in daylight. They and ε are means over polarisations. The film is free-standing and has that mean ε, and the sunlight is AM1.5G. The sphere is far smaller than the wavelength, and a value for a range is a mean over photon energy.", "These are the figures of the magnetic order that is given, and can change much with that order. The plasma energy and colour can be far off if the moments are false.", "The lowest plasmon is taken as the first energy at which ε₁ rises through zero with an ε₂ under 2, or under 5 if that zero is sharp. The strongest peak of energy loss can lie far higher. Over 8 eV ε₁ often grazes zero, so the plasmon can be many eV wide, and another zero could have counted. Its energy hasn't been tested against measurement.", "The remaining notes are on the crystal's structure and ground state.", "r²SCAN puts the magnetic metals Cr, Fe and Co too low in energy beside many of their compounds, so one that has been made can seem unstable, most of all where that element is among its competing phases.", "r²SCAN can give a metal moments that are too large, or that the real one lacks, and can choose the wrong order."], "structure": {"cell": {"a": 3.066, "c": 9.221}, "sites": [["Nb", "1a", 0, 0, 0], ["Nb", "2g", 0, 0, 0.3307], ["Cr", "1d", 0.5, 0.5, 0.5], ["Mn", "2h", 0.5, 0.5, 0.1644]], "relaxed_in": "r²SCAN", "starting_structure": "a calculated one from the Alexandria database"}, "values": {"unscreened_plasma_energy_of_free_electrons_eV": 5.33, "least_unscreened_plasma_energy_over_polarisations_eV": 5.0, "polarisation_of_plasmon_and_onset": "none, as they are those of the mean ε", "lowest_plasmon_eV": 11.07, "interband_onset_eV": null, "reflectance_percent": {"450 nm": 61, "550 nm": 61, "633 nm": 59, "650 nm": 59}, "permittivity_at_633_nm": {"ε1": 13, "ε2": 36}, "interband_ε2": {"0.5 eV": 25, "0.75 eV": 25, "1 eV": 30, "1.25 eV": 29, "1.5 eV": 30, "2 eV": 35, "3 eV": 28, "5 eV": 18}, "colour_CIELAB": {"L*": 82, "a*": -1, "b*": -1, "C*": 2}, "sunlight_absorbed_by_an_opaque_piece_percent": 40, "daylight_through_a_10_nm_film_percent": 11, "width_of_hyperbolic_range_eV": 0.0, "absorption_of_a_small_sphere_in_water_um2_per_um3": {"400 to 700 nm": 7.5, "700 to 1350 nm": 3.6}, "mean_interband_ε2_from_800_to_2500_nm": 28}, "ground_state": {"method": "r²SCAN", "program": "dft", "energy_above_hull_meV_per_atom": 93, "magnetic_order": "ferromagnetic"}, "notes_on_the_results": {"notes": ["The free electrons' plasma energy is 5.33 eV (5.5 across c and 5.0 along c). The mean ε₁ first rises through zero at 0.88 eV, but with an ε₂ of 34 that is too damped to count as a plasmon. The lowest zero that is sharp, or has little loss, is the plasmon at 11.07 eV.", "Up to 8 eV, the mean ε₂ of the transitions between bands has a local peak of 38 at 2.2 eV. It is already over 1 at 0.3 eV, the lowest energy that is looked at, so no onset is given. A clear window, in which it stays under 1 just above the plasmon, is looked for only where the plasmon lies under 5 eV.", "The absorption of a small sphere of it in water has no strong, clear peak between 0.5 and 5 eV, but rises to 25 μm² per μm³ by 5 eV. The sphere's plasmon needs ε₁ near −3.5 and a small ε₂.", "From 0.82 eV to 0.90 eV, ε₁ is negative for one polarisation and positive for another. But to count as hyperbolic it has to be larger in size than ε₂ in both, and no such range is 0.05 eV wide. Within that stretch it comes nearest at 0.88 eV, where ε is 1.4 + 38i across c and −2.3 + 27i along c."]}, "run_times": {"this_property": ["r²SCAN single point with independent-particle optics (6 atoms, 1,024 k-points, 101 bands, k·p interpolation between the k-points, spin-polarised): 95 s on 4 vCPUs (AMD EPYC)."]}}